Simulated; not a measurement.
{"formula": "C8H14O12Sr2", "space_group": "P2_1/c", "property": "band gap under pressure", "method": {"name": "r²SCAN+rVV10, from cells of slightly less and more volume with the shape and atoms relaxed, at 0 K", "program": "dft", "known_error": "In our tests of r²SCAN on nine mostly stiff crystals without moments, the gap's dE/d ln V was on average 1.0 eV from the measured one and its dE/dP 7 meV per GPa, though a soft crystal's error per GPa can be many times that."}, "notes": ["The remaining notes are on the crystal's structure and ground state.", "The gap in r²SCAN+rVV10 is typically 20 to 30% too narrow, by our tests."], "structure": {"cell": {"a": 8.65, "b": 7.818, "c": 12.56, "beta": 127.55}, "sites": [["Sr", "4e", 0.1131, 0.0436, 0.3925], ["H", "4e", 0.0179, 0.573, 0.6196], ["H", "4e", 0.302, 0.6285, 0.609], ["H", "4e", 0.2901, 0.673, 0.3041], ["H", "4e", 0.3349, 0.0933, 0.1156], ["H", "4e", 0.3234, 0.5457, 0.2232], ["H", "4e", 0.3438, 0.1206, 0.8908], ["H", "4e", 0.4785, 0.2355, 0.5005], ["C", "4e", 0.0251, 0.1967, 0.0991], ["C", "4e", 0.0628, 0.016, 0.076], ["C", "4e", 0.2807, 0.5086, 0.6444], ["C", "4e", 0.4096, 0.5274, 0.7963], ["O", "4e", 0.015, 0.7208, 0.3208], ["O", "4e", 0.0305, 0.1835, 0.5342], ["O", "4e", 0.265, 0.5559, 0.2706], ["O", "4e", 0.3367, 0.5959, 0.848], ["O", "4e", 0.3481, 0.2161, 0.9427], ["O", "4e", 0.4145, 0.5179, 0.137]], "relaxed_in": "r²SCAN+rVV10", "starting_structure": "a measured one from the Crystallography Open Database"}, "values": {"gap_slope_with_pressure_meV_per_GPa": -49.3, "gap_slope_with_log_volume_eV": 1.94, "least_direct_gap_slope_with_log_volume_eV": 1.65, "hydrostatic_bulk_modulus_GPa": 39.4}, "ground_state": {"method": "r²SCAN+rVV10", "program": "dft", "energy_above_hull_meV_per_atom": 71, "band_gap_eV": 5.29, "magnetic_order": "none"}, "notes_on_the_results": {"notes": ["With 2% less and more volume (steps of 0.02 in ln V), and the shape and atoms relaxed, the pressure changes by +0.80 and −0.78 GPa, which is a bulk modulus of 39.4 GPa. Each 1% of volume changes a by 0.38%, b by 0.50% and c by 0.08%, and the angles too.", "The r²SCAN+rVV10 gap changes by −42 meV when squeezed and by +36 meV when stretched, so dE/d ln V is 1.94 eV and dE/dP is −49.3 meV per GPa.", "The least direct gap changes by −37 meV when squeezed and by +29 meV when stretched, so its dE/d ln V is 1.65 eV and its dE/dP is −41.9 meV per GPa."]}, "run_times": {"this_property": ["r²SCAN+rVV10 relaxation in a fixed cell, 9 runs (72 atoms, 60 k-points): from 51 s (4 steps) to 1.7 min (8 steps) on 16 vCPUs (AMD EPYC), summing to 11 min.", "r²SCAN+rVV10 single point with band energies, 3 runs (72 atoms, 18 k-points, bands at 49 k-points): 26 to 28 s each on 16 vCPUs (AMD EPYC), summing to 80 s.", "Together these used 3.3 vCPU-hours."]}}